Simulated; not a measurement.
{"formula": "PdTe2", "space_group": "P-3m1", "property": "the band gap in LAK, TASK, mTASK or HLE17, semilocal stand-ins for a hybrid", "method": {"name": "a meta-GGA made for gaps, starting from the crystal as relaxed in r²SCAN+rVV10", "program": "VASP 6.6.1", "settings": {"functional": "mTASK"}, "run_in": "mTASK", "in_general": "Each meta-GGA is self-consistent on the ground state's structure and magnetic order, without spin–orbit coupling. Against measured gaps, our mean signed errors for s–p semiconductors and for insulators over 4.5 eV were: TASK +0.1 and −0.5 eV, mTASK +0.4 and +0.5, LAK −0.2 and −2.4, HLE17 −0.3 and −1.7, and r²SCAN −0.6 and −2.5. All were low for oxides with empty d shells, and TASK averaged −0.7 in oxides and fluorides. VASP gives the levels, and our own scripts find the band edges. Any check in GPAW calls Libxc through a wrapper of our own for LAK and HLE17, and makes some of its PAW files afresh."}, "structure": {"cell": {"a": 4.052, "c": 5.161}, "sites": [["Pd", "1a", 0, 0, 0], ["Te", "2d", "1/3", "2/3", 0.2658]], "relaxed_in": "r²SCAN+rVV10", "starting_structure": "a measured one from the Crystallography Open Database"}, "values": {"band_gap_in_mTASK_in_eV": 0, "excess_of_the_least_direct_gap_over_the_band_gap_in_mTASK_in_eV": null}, "notes_on_the_results": {"notes": ["Band gap in mTASK, by VASP, on the structure that r²SCAN+rVV10 gave: none, so it is a metal. It was run without spin, as the ground state has no moments, so a gap that needs moments, as a Mott insulator's does, would be missed.", "Band gap in r²SCAN+rVV10 itself, by our DFT code in the ground state: none, so it is a metal."]}, "run_times": {"this_calculation": ["VASP, mTASK ground state and band-edge search (3 atoms, 384 k-points): 69 s on 16 vCPUs (AMD EPYC)."]}}